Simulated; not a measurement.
{"formula": "La3Si2O", "space_group": "C2/c", "property": "Bader charges", "method": {"name": "r²SCAN, with Bader's analysis of the density", "program": "our DFT code", "known_error": "In our tests on over 100 crystals, our DFT code's and VASP's mean charges of an element differed by 0.01 e in the median, and by about 0.3 e at most, in perchlorates, where our DFT code's match a calculation with all the electrons."}, "notes": ["Sites are numbered by element in the order of the structure's list, and are given only where an element's atoms differ by 0.05 e or more.", "A Bader charge is not an oxidation state: in a salt it's usually smaller, and in an alloy it also counts how the atoms share the space.", "Our own script averages the atoms' charges, and gives any maximum of the density on a bond between two like atoms of a non-metal or metalloid to those atoms.", "Electrons between the atoms, as in an electride, count as an atom's unless the density has a maximum there."], "structure": {"cell": {"a": 12.265, "b": 6.278, "c": 8.053, "beta": 101.65}, "sites": [["La", "4e", 0, 0.0947, 0.25], ["La", "8f", 0.1454, 0.3918, 0.6501], ["Si", "8f", 0.1756, 0.1297, 0.0185], ["O", "4e", 0, 0.453, 0.25]], "relaxed_in": "r²SCAN", "starting_structure": "a calculated one from the Alexandria database"}, "values": {"mean_charges_e": {"La": 1.49, "Si": -1.54, "O": -1.37}, "charges_of_unlike_sites_e": {"La1": 1.39, "La2": 1.54}, "mean_basin_volumes_Å3": {"La": 24.4, "Si": 31.7, "O": 15.3}}, "ground_state": {"method": "r²SCAN", "program": "our DFT code", "energy_above_hull_meV_per_atom": 84, "magnetic_order": "none"}, "run_times": {"this_property": ["Our DFT code, r²SCAN single point with Bader charges (12 atoms, 288 k-points): 18 s on 16 vCPUs (AMD EPYC)."]}}